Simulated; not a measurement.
{"formula": "CaFe5O7", "space_group": "Cmcm", "property": "magnetic ordering temperature, exchange couplings and magnons", "method": {"name": "r²SCAN linear response, with a classical Monte Carlo", "program": "The DFT code and UppASD 6.0.2", "known_error": "On insulators it came within a fifth of the measured ordering temperature for 10 of 16 in our first test, but within a quarter for only 3 of 11 in a second, where it gave 0.5 to 5 times the measured one."}, "notes": ["The spins are turned slightly, with all the electrons free to relax, and the energy is mapped on E = −Σ J e·e over pairs of unit vectors, so a positive J favours parallel spins.", "The magnons are from linear spin-wave theory without anisotropy.", "In our runs on cells with fewer spins, where it is known, the moment that turns with each is usually 4 to 30% larger than a spin's size as it's given here, and more for the heavier d metals. So the magnons' bandwidth, and any speed, are probably too high by as much.", "The response is on a k-mesh of 48 points, with 532 empty bands and a smearing of 0.05 eV.", "The response leaves out the U with which the crystal was relaxed.", "The Curie–Weiss temperature is much rougher than an ordering temperature, and can have the wrong sign where couplings compete.", "The spins' sizes are as the DFT code shares out the whole cell's spin among its atoms, which gives them much of what they induce around them.", "A coupling's neighbours are the number of such pairs that an atom of its first site has, on average.", "With the same couplings, quantum spins S would have mean-field and Curie–Weiss temperatures (S + 1)/S times as large as these classical ones.", "For Cr, Mn, Fe and Ni, r²SCAN's couplings are about 1.1 to 1.7 times too strong (judging by Alaei et al., arXiv:2504.15764). Classical spins order too low, which partly hides that in the temperature.", "An element's sites are numbered as they come in the structure.", "The remaining notes are on the crystal's structure and ground state.", "In our tests on oxides, the gap in r²SCAN with a U missed measured ones by 0.5 eV on average, and was about as often too wide as too narrow.", "r²SCAN+U can choose the wrong magnetic order, or give one to a crystal that really has none."], "caution": "Some of these results are doubtful; see the notes after them.", "structure": {"cell": {"a": 3.066, "b": 9.988, "c": 18.232}, "sites": [["Ca", "4c", 0, 0.2266, 0.25], ["Fe", "4a", 0, 0, 0], ["Fe", "8f", 0, 0.2677, 0.5756], ["Fe", "8f", 0, 0.4743, 0.1561], ["O", "4c", 0, 0.5584, 0.25], ["O", "8f", 0, 0.0977, 0.0983], ["O", "8f", 0, 0.1723, 0.6654], ["O", "8f", 0, 0.3519, 0.0319]], "relaxed_in": "r²SCAN+U (U = 2.5 eV on Fe)", "starting_structure": "a calculated one from the Materials Project"}, "values": {"neel_temperature_K": 350, "mean_field_temperature_K": 570, "curie_weiss_temperature_K": -218, "model_keeps_the_order": true, "magnon_bandwidth_meV": 106, "fastest_magnon_speed_km_per_s": 21, "slowest_magnon_speed_km_per_s": 15, "mean_spins_as_shares_of_the_whole_spin_μB": {"Fe1": 3.93, "Fe2": 4.28, "Fe3": 3.9}, "chief_couplings": [{"pair": "Fe2–Fe3", "distance_Å": 2.97, "neighbours": 1, "spins": "parallel", "J_meV": 40.1}, {"pair": "Fe2–Fe3", "distance_Å": 3.22, "neighbours": 1, "spins": "opposed", "J_meV": -15.1}, {"pair": "Fe2–Fe3", "distance_Å": 3.22, "neighbours": 1, "spins": "parallel", "J_meV": -10.1}, {"pair": "Fe2–Fe3", "distance_Å": 4.27, "neighbours": 2, "spins": "opposed", "J_meV": -20.8}, {"pair": "Fe2–Fe3", "distance_Å": 4.7, "neighbours": 1, "spins": "opposed", "J_meV": -10.5}, {"pair": "Fe1–Fe2", "distance_Å": 3.01, "neighbours": 2, "spins": "parallel", "J_meV": 28.3}, {"pair": "Fe1–Fe2", "distance_Å": 3.1, "neighbours": 2, "spins": "parallel", "J_meV": 2.9}, {"pair": "Fe1–Fe2", "distance_Å": 3.1, "neighbours": 2, "spins": "opposed", "J_meV": 0.7}, {"pair": "Fe1–Fe2", "distance_Å": 4.3, "neighbours": 4, "spins": "opposed", "J_meV": -24.5}, {"pair": "Fe1–Fe1", "distance_Å": 3.07, "neighbours": 2, "spins": "opposed", "J_meV": 7.3}, {"pair": "Fe2–Fe2", "distance_Å": 3.07, "neighbours": 2, "spins": "opposed", "J_meV": 4.7}, {"pair": "Fe3–Fe3", "distance_Å": 3.07, "neighbours": 2, "spins": "opposed", "J_meV": 8.6}, {"pair": "Fe3–Fe3", "distance_Å": 3.42, "neighbours": 1, "spins": "opposed", "J_meV": -67.0}]}, "measured": ["Measured on CaFe5O7 (phase not stated): Néel temperature 373 K."], "ground_state": {"method": "r²SCAN+U", "program": "dft", "energy_above_hull_meV_per_atom": 25, "magnetic_order": "antiferromagnetic"}, "notes_on_the_results": {"notes": ["In this calculation it is an insulator. That is judged on a k-mesh, between whose points so narrow a gap may close. The moment on O3 (0.13 μB) counts as induced, and not as a spin.", "All of one atom's couplings add up to: Fe1 +147, Fe2 +168, Fe3 +147 meV. In such a sum each counts as positive where it favours this order. The model fades them out between 7 and 14 Å, and each sum is of the faded ones, though the chief couplings are given whole. Pairs that the crystal's symmetry relates have different couplings in this order, which no Heisenberg model on a rigid lattice would give. The couplings are therefore averaged for all but the magnons, and then add up to: Fe1 +138, Fe2 +158, Fe3 +141 meV. In the model, parallel spins lie 102 meV per spin above this order, with the structure held.", "In the model this order is stable against every small turn, so no spiral, canting or other order lies lower.", "The remaining notes are on the crystal's structure and ground state.", "Another structure of this formula, one from the Materials Project in space group P2_1/m, lies 17 meV per atom below the crystal.", "The lowest calculated mixture of competing phases rests on the fitted energy of Fe, with which that metal's compounds are usually off by 0.1 eV for each of its atoms, and seldom by over 0.3. Alloys and other metal-rich compounds of Fe are left out in r²SCAN+U, and one of them might lower the mixture.", "In its magnetic order, a distortion shifts atoms by up to 0.01 Å, which is averaged out in the structure that is given."]}, "run_times": {"this_property": ["r²SCAN single point (52 atoms, 30 k-points, spin-polarised, light settings): 93 s on 16 vCPUs (AMD EPYC).", "r²SCAN single point with exchange couplings (52 atoms, 48 k-points, spin-polarised): 84 min on 32 vCPUs (AMD EPYC).", "UppASD, classical Heisenberg Monte Carlo temperature scan with the model's ground state and spin waves (20 spins and 4,108 couplings per cell, supercells of some thousands of spins): 26 s on 16 vCPUs (Intel Xeon).", "Together these used 45 vCPU-hours."]}}